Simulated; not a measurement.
{"formula": "HgInSeI", "space_group": "P3m1", "property": "orbital make-up of the electronic states", "method": {"name": "r²SCAN+rVV10, with Löwdin's projections of the states", "program": "our DFT code", "known_error": "In our tests on 61 crystals, our DFT code and VASP agreed within 0.05 eV on a centre and 1 point on a share nine times in ten, but another choice of orbitals often changes a share by 10 to 60% of itself, and typically moves a centre by 0.1 eV, or by 0.3 for an early metal's d and 0.7 for a metal's p."}, "notes": ["Our DFT code projects the states on free atoms' orbitals, made orthogonal by Löwdin's method, and our own script averages over energy, so counts and shares are approximate.", "A shell's centre is the mean energy of the middle 80% of its filled states, over all its element's atoms, and its marks are the means around their 10% and 90% points. Its count includes its share of the bonds, so a formally empty shell has one too.", "Energies are from the valence-band top, and states are counted down to −17 eV. A shell may have gaps between its marks, so its centre is a mean and needn't be a level. Weight in a distant band can pull a mark far out, and the centre too.", "The shares of the highest filled and the lowest empty state are means over any states that are degenerate with them. Those within 0.3 eV can differ, since a flatter band nearby can outweigh that state.", "The rest of the states lies in shells that aren't named, such as most elements' outer s, or in no orbital, as between the atoms. Most metals' empty p shells aren't projected on, so their neighbours' counts and shares take in part of that weight.", "These states are calculated without spin–orbit coupling, which would split Hg 5d, I 5p, In 5p and Se 4p.", "The remaining notes are on the crystal's structure and ground state.", "Without spin–orbit coupling, a narrow gap in r²SCAN+rVV10 of a compound of Sb, Te, Hg or Tl can be too wide as well as too narrow.", "With spin–orbit coupling a gap in r²SCAN+rVV10 is usually too narrow, so it needn't be nearer the real one than the gap without."], "values": {"filled_shells": {"Hg 5d": {"electrons_per_atom": 9.9, "centre_eV": -6.53, "lower_mark_eV": -6.9, "upper_mark_eV": -6.0}, "In 5s": {"electrons_per_atom": 1.2, "centre_eV": -5.41, "lower_mark_eV": -9.7, "upper_mark_eV": -2.1}, "In 5p": {"electrons_per_atom": 1.7, "centre_eV": null, "lower_mark_eV": null, "upper_mark_eV": -1.1}, "Se 4p": {"electrons_per_atom": 4.5, "centre_eV": -2.66, "lower_mark_eV": -5.3, "upper_mark_eV": -1.1}, "I 5p": {"electrons_per_atom": 5.5, "centre_eV": -2.06, "lower_mark_eV": -4.8, "upper_mark_eV": -0.8}}, "shares_within_0.3_eV_of_the_valence_band_top_percent": {"I 5p": 38, "Se 4p": 36, "In 5p": 9, "In 5s": 3, "Hg 5d": 1, "the rest": 12}, "shares_within_0.3_eV_of_the_conduction_band_bottom_percent": {"In 5s": 36, "Se 4p": 22, "In 5p": 11, "I 5p": 6, "the rest": 24}, "shares_of_the_highest_filled_state_percent": {"I 5p": 38, "Se 4p": 34, "In 5p": 12, "In 5s": 1, "Hg 5d": 1, "the rest": 14}, "shares_of_the_lowest_empty_state_percent": {"In 5s": 41, "Se 4p": 21, "In 5p": 10, "I 5p": 2, "the rest": 26}}, "structure": {"cell": {"a": 4.106, "c": 8.925}, "sites": [["Hg", "1a", 0, 0, 0], ["In", "1a", 0, 0, 0.2976], ["Se", "1b", "1/3", "2/3", 0.4328], ["I", "1c", "2/3", "1/3", 0.7971]], "relaxed_in": "r²SCAN+rVV10", "starting_structure": "a calculated one from the Alexandria database"}, "ground_state": {"method": "r²SCAN+rVV10", "program": "our DFT code", "energy_above_hull_meV_per_atom": 20, "magnetic_order": "none"}, "notes_on_the_results": {"notes": ["Part of In 5p lies far down, among the s bands, which pull its lower mark down to −12.4 eV, and can pull its centre too, which comes out at −3.88 eV, so neither is given as a value."]}, "run_times": {"this_property": ["Our DFT code, r²SCAN+rVV10 single point with density of states (4 atoms, 147 k-points, 1,792-point k-mesh for the density of states): 20 s on 16 vCPUs (Intel Xeon)."]}}